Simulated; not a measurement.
{"formula": "AgAsO4", "space_group": "C2/c", "property": "large polarons", "method": {"name": "r²SCAN, by Fröhlich's model and Feynman's solution of it, from the band masses, the Born charges and the vibrations at Γ", "program": "dft", "known_error": "In our tests on six simple semiconductors and halides, the electrons' coupling lay within 20% of the value that follows from measurements in five (listed by Devreese, arXiv:cond-mat/0004497) and was half of it in CuCl (whose measured phonon we took from memory), and holes, edges of d or f bands and compounds of Pb, Bi or Po weren't tested."}, "notes": ["Spin–orbit coupling is left out. Where an edge is made of the levels of As, other than s levels, it can change that carrier's mass severalfold, and the other values change with the mass.", "Masses are in electron masses, at the polar phonons' energy from each band edge, and α is the Fröhlich coupling. The model leaves out short-range forces, which can trap a carrier whatever its α.", "Here k is in the reciprocal vectors of the cell that is given.", "The remaining notes are on the crystal's structure and ground state.", "In our tests on oxides and fluorides of Cu or Ag that is beyond divalent, the gap in r²SCAN was typically 45 to 65% narrower than HSE06's, which may itself be too wide."], "caution": "Some of these results are doubtful; see the notes after them.", "structure": {"cell": {"a": 8.076, "b": 5.848, "c": 7.663, "beta": 96.52}, "sites": [["Ag", "4c", 0.25, 0.25, 0], ["As", "4e", 0, 0.0721, 0.25], ["O", "8f", 0.0197, 0.2355, 0.0696], ["O", "8f", 0.1817, 0.0764, 0.7803]], "relaxed_in": "r²SCAN", "starting_structure": "a guess, made by putting other elements into another crystal's structure, and relaxing or resizing it with learned potentials"}, "values": {"electron_frohlich_coupling": 2.03, "electron_polaron_binding_meV": 138, "electron_polaron_mass_m_e": 6.6, "hole_frohlich_coupling": 2.24, "hole_polaron_binding_meV": 154, "hole_polaron_mass_m_e": 7.2, "mean_longitudinal_polar_phonon_meV": 66}, "ground_state": {"method": "r²SCAN", "program": "dft", "energy_above_hull_meV_per_atom": 75, "magnetic_order": "none"}, "notes_on_the_results": {"notes": ["ε∞ is 4.84 and ε₀ is 7.30, and 1/ε∞ − 1/ε₀, as a mean over directions, is 0.0704. The longitudinal polar modes that screen most lie between 30 and 106 meV. One mean stands for them only roughly.", "Electrons, at a point near k = (0.91, 0.01, −0.22): the conductivity mass is 4.4, and α uses ⟨√m⟩² = 3.6. Summed over the polar modes, α is 2.03, and with a mean phonon of 66 meV the length √(ħ/2mω) is 4.0 Å. The polaron is bound by 138 meV, and its mass is 6.6. So heavy a carrier, with so short a length, may really be a small polaron, which this model doesn't describe.", "Holes, at the zone-boundary point k = (1, 0, 0): the conductivity mass is 4.0, and α uses ⟨√m⟩² = 4.5. Summed over the polar modes, α is 2.24, and with a mean phonon of 67 meV the length √(ħ/2mω) is 3.6 Å. The polaron is bound by 154 meV, and its mass is 7.2. With the band's anisotropy, the coupling adds to the polaron's mass, to first order, as α = 2.92 would in a round band. By direction and band, the masses run from about 1.7 to 27 or more, so one mass stands for them only roughly. So heavy a carrier, with so short a length, may really be a small polaron, which this model doesn't describe. Many carriers would lie further from the edge than the band was followed, so the conductivity mass and the polaron's mass are rough.", "Each band within 0.12 eV of an edge is calculated out to 0.4 Å⁻¹ from it, and interpolated smoothly between the calculated directions. The conductivity mass is from the carriers' mean squared speed in those bands, by Boltzmann's weights. Their kT is set to two fifths of the phonons' energy, so that a parabolic band's current would be carried at that energy.", "For the coupling and the range of masses, a band is taken as a parabola in each direction, which understates α and the polaron's mass where it flattens further out. Where it doesn't reach the phonons' energy, the parabola is fitted where it comes nearest to that, and is rough. In the coupling, a split-off band counts by its Boltzmann factor at 300 K, or is left out if it's over 0.04 eV away and flat in some direction. A polaron's mass is the conductivity mass times the factor that Feynman's whole solution gives for the ellipsoid that best fits its band."]}, "run_times": {"this_property": ["r²SCAN DFPT Γ-point phonons, permittivity and Born charges with their ground state (12 atoms, 96 k-points, further k-points of its own for the field's response): 54 s on 16 vCPUs (Intel Xeon).", "r²SCAN single point with band energies, 2 runs (12 atoms, 48 k-points): 11 s (bands at 105 k-points) and 15 s (bands at 393 k-points) on 16 vCPUs (Intel Xeon).", "r²SCAN single point with band energies (12 atoms, 48 k-points, bands at 1 k-point): 6 s on 4 vCPUs (Intel Xeon).", "Together these used 22 vCPU-minutes."]}}